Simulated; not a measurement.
{"series": "Core levels after adsorption of MeOH on the bare (100) faces of cubic nitrides and carbides", "what_changes": "the compound", "about": "These values are gathered from the members' own records, and the series may have further members that aren't given here. A pair of members is compared in the methods that have both. The methods disagree on it if two put it in opposite orders, each by more than any stated margin, and it's otherwise too close to tell if one is within that margin. Signs are counted likewise. A percentage is null where the mean size is within the margin. Agreement between methods doesn't show that they're right.", "quantities": [{"quantity": "O 1s binding energy from the Fermi level, in eV", "methods_and_checks": ["Plane-wave PAW DFT in VASP 6.6.1, as the difference of total energies with and without a core hole, corrected on a surface for the hole's periodic images. Each functional takes the same structure, which r²SCAN+rVV10 in our DFT code relaxed, mostly from a learned potential's proposal. Each element's binding energies are tied to one measured line, so the functionals' agreement on their size shows little, and it's their changes between members that test them. The runs have a frozen core, and on our test molecules r²SCAN's 2p shifts of Al, Si, P and S were on average 6 to 7% larger than all-electron PySCF's, by up to 0.6 eV, and some metals' were off by as large a share or more. A small shift whose initial- and final-state parts nearly cancel can be off by a larger one. A member with unlike atoms of an element gives the sort that its note names. Unless the quantity names an element, that atom can be of another element from one member to the next, as the one that binds comes first. Outside metals each face has its own zero, its vacuum level, so a change of binding energy between faces includes that of their potentials, and spectra wouldn't show it as it stands. Members can differ in their site and coverage, and their own records have the known errors."], "members": [{"member": "bare TiN(100)", "note": "1s of O in MeOH, bonded to H and C, and to Ti of the surface; its sort is unchecked against measurements", "r²SCAN": 534.45, "RPBE": 534.3, "PBEsol": 534.32}, {"member": "bare cubic TaN(100), distorted", "note": "1s of O in MeOH, bonded to H and C, and to Ta of the surface; its own record has a doubt; its sort is unchecked against measurements. Here the slab is probably too thin or too distorted, so Ta's lines may be off by 0.8 eV, which can be most of a shift, and others are less sure.", "r²SCAN": 534.62, "RPBE": 534.5, "PBEsol": 534.5}], "agreement": {"margin": 0.1, "all methods": {"on_each_member's_sign": {"agree": 2, "disagree": 0}, "on_each_pair's_order": {"agree": 1, "disagree": 0}}, "RPBE against r²SCAN": {"on_each_member's_sign": {"agree": 2, "disagree": 0}, "on_each_pair's_order": {"agree": 1, "disagree": 0}, "mean_difference": -0.135, "mean_absolute_difference_as_percent_of_the_mean_size": 0.0, "mean_absolute_difference_in_changes_between_members_as_percent_of_their_mean_size": 17.6}, "PBEsol against r²SCAN": {"on_each_member's_sign": {"agree": 2, "disagree": 0}, "on_each_pair's_order": {"agree": 1, "disagree": 0}, "mean_difference": -0.125, "mean_absolute_difference_as_percent_of_the_mean_size": 0.0, "mean_absolute_difference_in_changes_between_members_as_percent_of_their_mean_size": 5.9}}}, {"quantity": "shift from free MeOH's O bonded to H and C, in eV", "methods_and_checks": ["Plane-wave PAW DFT in VASP 6.6.1, as the difference of total energies with and without a core hole, corrected on a surface for the hole's periodic images. Each functional takes the same structure, which r²SCAN+rVV10 in our DFT code relaxed, mostly from a learned potential's proposal. Each element's binding energies are tied to one measured line, so the functionals' agreement on their size shows little, and it's their changes between members that test them. The runs have a frozen core, and on our test molecules r²SCAN's 2p shifts of Al, Si, P and S were on average 6 to 7% larger than all-electron PySCF's, by up to 0.6 eV, and some metals' were off by as large a share or more. A small shift whose initial- and final-state parts nearly cancel can be off by a larger one. A member with unlike atoms of an element gives the sort that its note names. Unless the quantity names an element, that atom can be of another element from one member to the next, as the one that binds comes first. Outside metals each face has its own zero, its vacuum level, so a change of binding energy between faces includes that of their potentials, and spectra wouldn't show it as it stands. Members can differ in their site and coverage, and their own records have the known errors."], "members": [{"member": "bare TiN(100)", "note": "1s of O in MeOH, bonded to H and C, and to Ti of the surface; counted from free MeOH's O bonded to H and C; its sort is unchecked against measurements", "r²SCAN": -1.94, "RPBE": -2.16, "PBEsol": -1.95}, {"member": "bare cubic TaN(100), distorted", "note": "1s of O in MeOH, bonded to H and C, and to Ta of the surface; counted from free MeOH's O bonded to H and C; its own record has a doubt; its sort is unchecked against measurements. Here the slab is probably too thin or too distorted, so Ta's lines may be off by 0.8 eV, which can be most of a shift, and others are less sure.", "r²SCAN": -1.2, "RPBE": -1.41, "PBEsol": -1.19}], "agreement": {"margin": 0.1, "all methods": {"on_each_member's_sign": {"agree": 2, "disagree": 0}, "on_each_pair's_order": {"agree": 1, "disagree": 0}}, "RPBE against r²SCAN": {"on_each_member's_sign": {"agree": 2, "disagree": 0}, "on_each_pair's_order": {"agree": 1, "disagree": 0}, "mean_difference": -0.215, "mean_absolute_difference_as_percent_of_the_mean_size": 13.7, "mean_absolute_difference_in_changes_between_members_as_percent_of_their_mean_size": 1.4}, "PBEsol against r²SCAN": {"on_each_member's_sign": {"agree": 2, "disagree": 0}, "on_each_pair's_order": {"agree": 1, "disagree": 0}, "mean_difference": 0.0, "mean_absolute_difference_as_percent_of_the_mean_size": 0.6, "mean_absolute_difference_in_changes_between_members_as_percent_of_their_mean_size": 2.7}}}, {"quantity": "C 1s binding energy from the Fermi level, in eV", "methods_and_checks": ["Plane-wave PAW DFT in VASP 6.6.1, as the difference of total energies with and without a core hole, corrected on a surface for the hole's periodic images. Each functional takes the same structure, which r²SCAN+rVV10 in our DFT code relaxed, mostly from a learned potential's proposal. Each element's binding energies are tied to one measured line, so the functionals' agreement on their size shows little, and it's their changes between members that test them. The runs have a frozen core, and on our test molecules r²SCAN's 2p shifts of Al, Si, P and S were on average 6 to 7% larger than all-electron PySCF's, by up to 0.6 eV, and some metals' were off by as large a share or more. A small shift whose initial- and final-state parts nearly cancel can be off by a larger one. A member with unlike atoms of an element gives the sort that its note names. Unless the quantity names an element, that atom can be of another element from one member to the next, as the one that binds comes first. Outside metals each face has its own zero, its vacuum level, so a change of binding energy between faces includes that of their potentials, and spectra wouldn't show it as it stands. Members can differ in their site and coverage, and their own records have the known errors."], "members": [{"member": "bare TiN(100)", "note": "1s of C in MeOH, bonded to 3 H and O; its sort is unchecked against measurements", "r²SCAN": 287.91, "RPBE": 287.69, "PBEsol": 287.63}, {"member": "bare cubic TaN(100), distorted", "note": "1s of C in MeOH, bonded to 3 H and O; its own record has a doubt; its sort is unchecked against measurements. Here the slab is probably too thin or too distorted, so Ta's lines may be off by 0.8 eV, which can be most of a shift, and others are less sure.", "r²SCAN": 287.78, "RPBE": 287.58, "PBEsol": 287.47}], "agreement": {"margin": 0.1, "all methods": {"on_each_member's_sign": {"agree": 2, "disagree": 0}, "on_each_pair's_order": {"agree": 1, "disagree": 0}}, "RPBE against r²SCAN": {"on_each_member's_sign": {"agree": 2, "disagree": 0}, "on_each_pair's_order": {"agree": 1, "disagree": 0}, "mean_difference": -0.21, "mean_absolute_difference_as_percent_of_the_mean_size": 0.1, "mean_absolute_difference_in_changes_between_members_as_percent_of_their_mean_size": 15.4}, "PBEsol against r²SCAN": {"on_each_member's_sign": {"agree": 2, "disagree": 0}, "on_each_pair's_order": {"agree": 1, "disagree": 0}, "mean_difference": -0.295, "mean_absolute_difference_as_percent_of_the_mean_size": 0.1, "mean_absolute_difference_in_changes_between_members_as_percent_of_their_mean_size": 23.1}}}, {"quantity": "shift from free MeOH's C bonded to 3 H and O, in eV", "methods_and_checks": ["Plane-wave PAW DFT in VASP 6.6.1, as the difference of total energies with and without a core hole, corrected on a surface for the hole's periodic images. Each functional takes the same structure, which r²SCAN+rVV10 in our DFT code relaxed, mostly from a learned potential's proposal. Each element's binding energies are tied to one measured line, so the functionals' agreement on their size shows little, and it's their changes between members that test them. The runs have a frozen core, and on our test molecules r²SCAN's 2p shifts of Al, Si, P and S were on average 6 to 7% larger than all-electron PySCF's, by up to 0.6 eV, and some metals' were off by as large a share or more. A small shift whose initial- and final-state parts nearly cancel can be off by a larger one. A member with unlike atoms of an element gives the sort that its note names. Unless the quantity names an element, that atom can be of another element from one member to the next, as the one that binds comes first. Outside metals each face has its own zero, its vacuum level, so a change of binding energy between faces includes that of their potentials, and spectra wouldn't show it as it stands. Members can differ in their site and coverage, and their own records have the known errors."], "members": [{"member": "bare TiN(100)", "note": "1s of C in MeOH, bonded to 3 H and O; counted from free MeOH's C bonded to 3 H and O; its sort is unchecked against measurements", "r²SCAN": -1.88, "RPBE": -2.12, "PBEsol": -1.94}, {"member": "bare cubic TaN(100), distorted", "note": "1s of C in MeOH, bonded to 3 H and O; counted from free MeOH's C bonded to 3 H and O; its own record has a doubt; its sort is unchecked against measurements. Here the slab is probably too thin or too distorted, so Ta's lines may be off by 0.8 eV, which can be most of a shift, and others are less sure.", "r²SCAN": -1.44, "RPBE": -1.67, "PBEsol": -1.52}], "agreement": {"margin": 0.1, "all methods": {"on_each_member's_sign": {"agree": 2, "disagree": 0}, "on_each_pair's_order": {"agree": 1, "disagree": 0}}, "RPBE against r²SCAN": {"on_each_member's_sign": {"agree": 2, "disagree": 0}, "on_each_pair's_order": {"agree": 1, "disagree": 0}, "mean_difference": -0.235, "mean_absolute_difference_as_percent_of_the_mean_size": 14.2, "mean_absolute_difference_in_changes_between_members_as_percent_of_their_mean_size": 2.3}, "PBEsol against r²SCAN": {"on_each_member's_sign": {"agree": 2, "disagree": 0}, "on_each_pair's_order": {"agree": 1, "disagree": 0}, "mean_difference": -0.07, "mean_absolute_difference_as_percent_of_the_mean_size": 4.2, "mean_absolute_difference_in_changes_between_members_as_percent_of_their_mean_size": 4.5}}}, {"quantity": "shift from the substrate's own line, of a surface atom that the species has changed, in eV", "methods_and_checks": ["Plane-wave PAW DFT in VASP 6.6.1, as the difference of total energies with and without a core hole, corrected on a surface for the hole's periodic images. Each functional takes the same structure, which r²SCAN+rVV10 in our DFT code relaxed, mostly from a learned potential's proposal. Each element's binding energies are tied to one measured line, so the functionals' agreement on their size shows little, and it's their changes between members that test them. The runs have a frozen core, and on our test molecules r²SCAN's 2p shifts of Al, Si, P and S were on average 6 to 7% larger than all-electron PySCF's, by up to 0.6 eV, and some metals' were off by as large a share or more. A small shift whose initial- and final-state parts nearly cancel can be off by a larger one. A member with unlike atoms of an element gives the sort that its note names. Unless the quantity names an element, that atom can be of another element from one member to the next, as the one that binds comes first. Outside metals each face has its own zero, its vacuum level, so a change of binding energy between faces includes that of their potentials, and spectra wouldn't show it as it stands. Members can differ in their site and coverage, and their own records have the known errors."], "members": [{"member": "bare TiN(100)", "note": "2p3/2 of surface Ti bonded to 5 N, and to O of the species; its sort is unchecked against measurements", "r²SCAN": 0.16, "RPBE": 0.12, "PBEsol": 0.13}, {"member": "bare cubic TaN(100), distorted", "note": "4f7/2 of surface Ta bonded to 5 N, and to O of the species; its own record has a doubt; its sort is unchecked against measurements. Here the slab is probably too thin or too distorted, so Ta's lines may be off by 0.8 eV, which can be most of a shift, and others are less sure.", "r²SCAN": -0.09, "RPBE": -0.12, "PBEsol": -0.12}], "agreement": {"margin": 0.1, "all methods": {"on_each_member's_sign": {"agree": 1, "disagree": 0, "too_close_to_tell": 1}, "on_each_pair's_order": {"agree": 1, "disagree": 0}}, "RPBE against r²SCAN": {"on_each_member's_sign": {"agree": 1, "disagree": 0, "too_close_to_tell": 1}, "on_each_pair's_order": {"agree": 1, "disagree": 0}, "mean_difference": -0.035, "mean_absolute_difference_as_percent_of_the_mean_size": 28.0, "mean_absolute_difference_in_changes_between_members_as_percent_of_their_mean_size": 4.0}, "PBEsol against r²SCAN": {"on_each_member's_sign": {"agree": 1, "disagree": 0, "too_close_to_tell": 1}, "on_each_pair's_order": {"agree": 1, "disagree": 0}, "mean_difference": -0.03, "mean_absolute_difference_as_percent_of_the_mean_size": 24.0, "mean_absolute_difference_in_changes_between_members_as_percent_of_their_mean_size": 0.0}}}]}